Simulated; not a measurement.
{"formula": "PtIn6Ge2O9", "space_group": "Fm-3m", "property": "phonon spectrum", "method": {"name": "harmonic phonons by finite displacements in r²SCAN", "program": "The DFT code for the forces and phonopy 4.13 for the interpolation, with our own scripts for the force constants and sums", "known_error": "In our tests of r²SCAN on insulators without moments, the highest optical frequency at Γ, without any longitudinal shift, was typically 1.3% from the measured one (91 crystals) and the entropy at 298 K 1.2% (62), with nine in ten within about 6 and 4%, but one soft polar mode was 30% too low."}, "notes": ["The force constants are from frozen waves at 3 distinct wavevectors, on a superlattice that is at least 14 Å across.", "The LO–TO splitting is from Born charges and ε∞ found by perturbation theory with r²SCAN.", "The sums over the modes are given whether or not the crystal survives to each temperature, and leave out anharmonicity and thermal expansion.", "An instability between the calculated wavevectors could be missed, as could a weak one to a uniform strain.", "The Debye temperature is that of a Debye spectrum with the same mean frequency, and can lie far from the usual one, which rests on the sound waves.", "The dispersion's lines are in the reciprocal axes of the conventional cell, and run from Γ up to the wave that doubles the primitive cell. A point with * is interpolated, which is least sure for the lowest branches, and can make a real mode imaginary. At ζ = 0 the longitudinal modes have their shift for that direction.", "The values leave out spin–orbit coupling.", "The remaining notes are on the crystal's structure and ground state.", "The gap of an oxide of Zn, Cd, In or tetravalent Sn in r²SCAN is often half the real one."], "values": {"has_imaginary_modes": false, "highest_frequency_cm-1": 784, "optical_frequencies_at_gamma_cm-1": [75, 75, 75, 102, 102, 102, 106, 106, 106, 134, 134, 134, 142, 142, 188, 188, 188, 210, 210, 210, 220, 220, 220, 229, 229, 229, 238, 286, 286, 286, 328, 328, 328, 349, 349, 369, 369, 369, 394, 394, 394, 403, 403, 717, 717, 717, 741, 741, 741, 754, 772], "frequencies_at_zone_boundary_cm-1": {"X": [29, 29, 81, 81, 81, 90, 92, 92, 108, 116, 116, 126, 126, 138, 142, 155, 161, 161, 179, 181, 195, 197, 197, 207, 207, 213, 223, 252, 262, 262, 266, 266, 323, 326, 333, 344, 344, 366, 366, 367, 370, 370, 388, 394, 394, 477, 702, 719, 719, 740, 740, 762, 771, 784], "L": [61, 61, 71, 71, 79, 97, 97, 102, 112, 112, 120, 128, 129, 129, 129, 129, 141, 165, 187, 187, 203, 203, 203, 206, 206, 214, 230, 234, 269, 269, 278, 278, 285, 334, 334, 346, 347, 347, 366, 366, 384, 385, 385, 392, 392, 486, 716, 718, 718, 744, 744, 751, 767, 768]}, "dispersion_cm-1": {"(ζ, 0, 0)": {"ζ = 0": [0, 0, 0, 75, 75, 75, 102, 102, 104, 106, 106, 106, 134, 134, 134, 142, 142, 188, 188, 197, 210, 210, 220, 220, 220, 229, 229, 229, 238, 244, 286, 286, 286, 328, 328, 329, 349, 349, 369, 369, 394, 394, 394, 403, 403, 491, 717, 717, 717, 741, 741, 754, 758, 772], "ζ = 1/2*": [48, 48, 77, 77, 77, 77, 84, 84, 107, 112, 112, 113, 130, 130, 140, 153, 158, 174, 174, 183, 204, 204, 205, 210, 210, 232, 234, 239, 245, 245, 280, 280, 304, 334, 337, 337, 342, 356, 367, 367, 385, 388, 392, 395, 395, 484, 709, 719, 719, 739, 739, 758, 768, 774], "ζ = 1": [29, 29, 81, 81, 81, 90, 92, 92, 108, 116, 116, 126, 126, 138, 142, 155, 161, 161, 179, 181, 195, 197, 197, 207, 207, 213, 223, 252, 262, 262, 266, 266, 323, 326, 333, 344, 344, 366, 366, 367, 370, 370, 388, 394, 394, 477, 702, 719, 719, 740, 740, 762, 771, 784]}, "(ζ, ζ, 0)": {"ζ = 0": [0, 0, 0, 75, 75, 75, 102, 102, 104, 106, 106, 106, 134, 134, 134, 142, 142, 188, 188, 197, 210, 210, 220, 220, 220, 229, 229, 229, 238, 244, 286, 286, 286, 328, 328, 329, 349, 349, 369, 369, 394, 394, 394, 403, 403, 491, 717, 717, 717, 741, 741, 754, 758, 772], "ζ = 1/2*": [45, 60, 81, 82, 85, 90, 95, 97, 107, 110, 110, 116, 127, 128, 128, 156, 158, 164, 170, 187, 193, 200, 207, 208, 213, 219, 233, 238, 257, 262, 276, 287, 290, 329, 334, 345, 346, 357, 359, 367, 381, 382, 396, 396, 396, 476, 708, 717, 729, 732, 746, 763, 763, 771], "ζ = 1": [29, 29, 81, 81, 81, 90, 92, 92, 108, 116, 116, 126, 126, 138, 142, 155, 161, 161, 179, 181, 195, 197, 197, 207, 207, 213, 223, 252, 262, 262, 266, 266, 323, 326, 333, 344, 344, 366, 366, 367, 370, 370, 388, 394, 394, 477, 702, 719, 719, 740, 740, 762, 771, 784]}, "(ζ, ζ, ζ)": {"ζ = 0": [0, 0, 0, 75, 75, 75, 102, 102, 104, 106, 106, 106, 134, 134, 134, 142, 142, 188, 188, 197, 210, 210, 220, 220, 220, 229, 229, 229, 238, 244, 286, 286, 286, 328, 328, 329, 349, 349, 369, 369, 394, 394, 394, 403, 403, 491, 717, 717, 717, 741, 741, 754, 758, 772], "ζ = 1/4*": [38, 38, 75, 77, 80, 80, 92, 92, 104, 110, 110, 117, 130, 130, 139, 139, 147, 176, 183, 183, 206, 206, 210, 214, 214, 229, 229, 236, 246, 246, 286, 287, 287, 331, 331, 340, 349, 349, 368, 368, 389, 391, 391, 395, 395, 488, 716, 718, 718, 742, 742, 754, 760, 772], "ζ = 1/2": [61, 61, 71, 71, 79, 97, 97, 102, 112, 112, 120, 128, 129, 129, 129, 129, 141, 165, 187, 187, 203, 203, 203, 206, 206, 214, 230, 234, 269, 269, 278, 278, 285, 334, 334, 346, 347, 347, 366, 366, 384, 385, 385, 392, 392, 486, 716, 718, 718, 744, 744, 751, 767, 768]}}, "density_of_states": {"bin_width_cm-1": 40, "percent_of_modes": [0, 6, 15, 9, 9, 12, 7, 3, 9, 12, 1, 1, 1, 0, 0, 0, 0, 4, 6, 5]}, "mean_frequency_cm-1": 299, "mean_frequency_by_element_cm-1": {"Pt": 137, "In": 138, "Ge": 300, "O": 425}, "debye_temperature_of_the_mean_frequency_K": 574, "widest_gap_cm-1": 211, "branch_groups": [{"branches": 45, "range_cm-1": [0, 406], "kinetic_energy_percent": {"O": 42, "In": 40, "Ge": 11}}, {"branches": 1, "range_cm-1": [466, 491], "kinetic_energy_percent": {"O": 89}}, {"branches": 8, "range_cm-1": [702, 784], "kinetic_energy_percent": {"O": 89, "Ge": 11}}], "zero_point_energy_meV_per_atom": 55.7, "vibrational_free_energy_meV_per_atom": {"50 K": 55, "100 K": 53, "200 K": 40, "298 K": 18, "600 K": -85, "1000 K": -280}, "vibrational_entropy_J_per_K_mol_atoms": {"50 K": 2.2, "100 K": 7.4, "200 K": 17.2, "298 K": 24.7, "600 K": 40.2, "1000 K": 52.5}, "isochoric_heat_capacity_J_per_K_mol_atoms": {"50 K": 4.6, "100 K": 10.7, "200 K": 17.3, "298 K": 20.4, "600 K": 23.5, "1000 K": 24.4}, "isochoric_specific_heat_at_298_K_J_per_g_K": 0.313, "mean_on_site_force_constant_N_per_m": {"Pt": 253, "In": 155, "Ge": 564, "O": 210}, "rms_displacement_along_one_axis_at_298_K_Å": {"Pt": 0.068, "In": 0.078, "Ge": 0.067, "O": 0.089}, "rms_displacement_along_one_axis_at_0_K_Å": {"Pt": 0.029, "In": 0.036, "Ge": 0.035, "O": 0.057}}, "structure": {"cell": {"a": 10.1}, "sites": [["Pt", "4a", 0, 0, 0], ["In", "24e", 0.2615, 0, 0], ["Ge", "8c", 0.25, 0.25, 0.25], ["O", "4b", 0.5, 0.5, 0.5], ["O", "32f", 0.3504, 0.3504, 0.3504]], "relaxed_in": "r²SCAN", "starting_structure": "a measured one from the Crystallography Open Database"}, "ground_state": {"method": "r²SCAN", "program": "dft", "energy_above_hull_meV_per_atom": 0, "magnetic_order": "none"}, "notes_on_the_results": {"notes": ["The optical frequencies at Γ are without the shift of the longitudinal modes, which takes none above the highest.", "The zone's boundary is listed only where a wave doubles the cell. The softest mode there has 42% of its kinetic energy on In, 26% on Pt, 22% on O and 10% on Ge, and moves the atoms mostly across the wavevector. O moves furthest."]}, "run_times": {"this_property": ["r²SCAN single point (18 atoms, 128 k-points): 13 s on 4 vCPUs (AMD EPYC).", "r²SCAN single point, 19 runs: from 15 s (18 atoms, 128 k-points) to 48 s (36 atoms, 64 k-points) on 16 vCPUs (AMD EPYC), summing to 10 min.", "r²SCAN DFPT permittivity and Born charges with their ground state (18 atoms, 4×4×4 k-mesh, further k-points of its own for the field's response): 20 s on 16 vCPUs (AMD EPYC).", "phonopy, phonon spectrum and thermal properties from given force constants (18 atoms): 3 s on 4 vCPUs (AMD EPYC).", "phonopy, phonon density of states from given force constants (18 atoms): 2 s on 4 vCPUs (AMD EPYC).", "phonopy, phonon dispersion from given force constants (18 atoms): 2 s on 4 vCPUs (AMD EPYC).", "Together these used 2.9 vCPU-hours."]}}